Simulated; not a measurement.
{"formula": "Sc3Mg4In", "space_group": "Immm", "property": "electric field gradients and quadrupole couplings", "method": {"name": "r²SCAN", "program": "dft", "known_error": "In our tests on 74 crystals, none a known magnet or with a U, 83 quadrupole couplings lay typically 10% from the measured ones, but small ones can be far off, and in four salts with nearly degenerate d orbitals Fe's Mössbauer splittings were mostly 1.6 to 3 times too large."}, "notes": ["The gradients are for atoms at rest. Vzz is the tensor's principal value of largest size. A coupling is the size of eQVzz/h, for the isotope's tabulated quadrupole moment Q (Stone, IAEA, INDC(NDS)-0833, 2021). A site's number counts its element's sites in the structure's order.", "Spin–orbit coupling is left out, which can move the gradients at and beside In. In our tests it moved some heavy elements' by next to nothing, and Bi's in Bi₂Se₃ by over half.", "The gradients are those of the magnetic state, whose order, uneven filling of the orbitals or slight distortion can give a site a gradient or an asymmetry that the structure's symmetry forbids. Where it makes a site's atoms differ, the largest is given. An NQR line leaves out the hyperfine field of that order, which would split it.", "The remaining notes are on the crystal's structure and ground state.", "r²SCAN can give a metal moments that are too large, or that the real one lacks, and can choose the wrong order."], "structure": {"cell": {"a": 4.415, "b": 4.688, "c": 17.616}, "sites": [["Sc", "2a", 0, 0, 0], ["Sc", "4j", 0.5, 0, 0.378], ["Mg", "4i", 0, 0, 0.2461], ["Mg", "4j", 0.5, 0, 0.1299], ["In", "2c", 0.5, 0.5, 0]], "relaxed_in": "r²SCAN", "starting_structure": "a calculated one from the Alexandria database"}, "values": {"sites": {"Sc1": {"Vzz_1e21_V_per_m2": 2.14, "asymmetry": 0.18, "isotope": "45Sc", "quadrupole_coupling_size_MHz": 11.4, "highest_NQR_line_MHz": 2.43}, "Sc2": {"Vzz_1e21_V_per_m2": -0.67, "asymmetry": 0.1, "isotope": "45Sc", "quadrupole_coupling_size_MHz": 3.54, "highest_NQR_line_MHz": 0.758}, "Mg1": {"Vzz_1e21_V_per_m2": 0.54, "asymmetry": 0.32, "isotope": "25Mg", "quadrupole_coupling_size_MHz": 2.6, "highest_NQR_line_MHz": 0.764}, "Mg2": {"Vzz_1e21_V_per_m2": 0.75, "asymmetry": 0.7, "isotope": "25Mg", "quadrupole_coupling_size_MHz": 3.63, "highest_NQR_line_MHz": 1.01}, "In": {"Vzz_1e21_V_per_m2": -11.8, "asymmetry": 0.25, "Vzz_axis": "along a", "isotope": "115In", "quadrupole_coupling_size_MHz": 221, "highest_NQR_line_MHz": 36.7}}}, "ground_state": {"method": "r²SCAN", "program": "dft", "energy_above_hull_meV_per_atom": 38, "magnetic_order": "antiferromagnetic"}, "notes_on_the_results": {"notes": ["By Löwdin's projections, In's p orbital along the axis of Vzz holds 1.09 electrons, and the two across it 1.07 each on average. These counts move charge from anions to cations, so they compare only between sites with like neighbours, and to about 0.03 electron. In our tests an imbalance of under 0.2 electron followed the gradient poorly.", "At Sc1, Sc2, Mg1 and Mg2, a coarser mesh of k-points may change the gradient by up to a quarter, or by 0.04 × 10²¹ V/m² where it is small."]}, "run_times": {"this_property": ["r²SCAN single point with electric field gradients, 2 runs (16 atoms, spin-polarised): 56 s (270 k-points) and 1.7 min (600 k-points) on 16 vCPUs (AMD EPYC).", "r²SCAN single point (16 atoms, 288 k-points, spin-polarised): 88 s on 16 vCPUs (AMD EPYC).", "Together these used 66 vCPU-minutes."]}}